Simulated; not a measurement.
{"formula": "PtAu3Zn8", "space_group": "Fmmm", "property": "electric field gradients and quadrupole couplings", "method": {"name": "r²SCAN", "program": "dft", "known_error": "These runs use's own PAW data, which differ from the ground state's."}, "notes": ["The gradients are for atoms at rest. Vzz is the tensor's principal value of largest size. A coupling is the size of eQVzz/h, for the isotope's tabulated quadrupole moment Q (Stone, IAEA, INDC(NDS)-0833, 2021). A site's number counts its element's sites in the structure's order.", "Spin–orbit coupling is left out, which can move the gradients at and beside Pt and Au. In our tests it moved some heavy elements' by next to nothing, and Bi's in Bi₂Se₃ by over half.", "We haven't compared a gradient at Pt with measurement, so the known error doesn't cover it."], "caution": "Some of these results are doubtful; see the notes after them.", "values": {"sites": {"Pt": {"Vzz_1e21_V_per_m2": 18.2, "asymmetry": 0.22}, "Au1": {"Vzz_1e21_V_per_m2": 17.7, "asymmetry": 0.37, "Vzz_axis": "along a", "isotope": "197Au", "quadrupole_coupling_size_MHz": 234, "highest_NQR_line_MHz": 120}, "Au2": {"Vzz_1e21_V_per_m2": 20.4, "asymmetry": 0.2, "Vzz_axis": "along a", "isotope": "197Au", "quadrupole_coupling_size_MHz": 270, "highest_NQR_line_MHz": 136}, "Zn1": {"Vzz_1e21_V_per_m2": 3.89, "asymmetry": 0.97, "isotope": "67Zn", "quadrupole_coupling_size_MHz": 11.5, "highest_NQR_line_MHz": 3.05}, "Zn2": {"Vzz_1e21_V_per_m2": 2.78, "asymmetry": 0.24, "isotope": "67Zn", "quadrupole_coupling_size_MHz": 8.19, "highest_NQR_line_MHz": 2.43}}}, "structure": {"cell": {"a": 7.026, "b": 8.746, "c": 13.445}, "sites": [["Pt", "4a", 0, 0, 0], ["Au", "4b", 0, 0, 0.5], ["Au", "8f", 0.25, 0.25, 0.25], ["Zn", "16m", 0, 0.2459, 0.1027], ["Zn", "16n", 0.2437, 0, 0.1427]], "relaxed_in": "r²SCAN", "starting_structure": "a calculated one from the Alexandria database"}, "ground_state": {"method": "r²SCAN", "program": "dft", "energy_above_hull_meV_per_atom": 49, "magnetic_order": "none"}, "notes_on_the_results": {"notes": ["By Löwdin's projections in the DFT code, Au1's d orbitals hold 9.80 electrons, and dxy + dx²−y² − (dxz + dyz)/2 − dz² is −0.03, with z along the axis of Vzz; Au2's d orbitals hold 9.80 electrons, and dxy + dx²−y² − (dxz + dyz)/2 − dz² is −0.04, with z along the axis of Vzz. These counts move charge from anions to cations, so they compare only between sites with like neighbours, and to about 0.03 electron. A positive imbalance makes Vzz more positive, but uneven p orbitals, which aren't counted, often outweigh it.", "The gradient at Pt is what is left of large parts that cancel.", "The gradient at Au1 and Au2 is less sure than the known error says. Those of linear gold(I) were 11 to 38% too small, and those of square-planar gold(III) up to 1.9 mm/s off, most of all where the measured one is near zero.", "At Pt, Zn1 and Zn2, a coarser mesh of k-points may change the gradient by up to a quarter, or by 0.04 × 10²¹ V/m² where it is small.", "Where the asymmetry is near 1, Vzz's sign and axis say little."]}, "run_times": {"this_property": ["r²SCAN single point with electric field gradients (12 atoms, 972 k-points): 1.9 min on 4 vCPUs (Intel Xeon).", "r²SCAN single point with electric field gradients on a coarser k-mesh as a check (12 atoms, 432 k-points): 52 s on 4 vCPUs (Intel Xeon).", "r²SCAN single point (12 atoms, 432 k-points): 54 s on 4 vCPUs (Intel Xeon).", "Together these used 15 vCPU-minutes."]}}